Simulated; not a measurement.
{"material": "amorphous B₀.₉Y₀.₁O₀.₉₁N₀.₃₉ on GaN", "family": "amorphous insulators on GaN and silicon carbide", "design": {"channel": "GaN", "host": "B", "guest": "Y", "share": 0.1, "nitrogen": 0.3}, "what": "one periodic stack of amorphous B₀.₉Y₀.₁O₀.₉₁N₀.₃₉ and GaN(0001), with two interfaces", "formula": "Ga120Y6B54H18N146O60", "method": "Quenched from the melt with the learned potential PET-MAD, and partly relaxed in r²SCAN with the channel's inner planes held. The barriers use this stack's line-up, HSE06 edges for the channel, and dielectric-dependent PBE0 edges for the vibrating glass. The channel is two mirrored halves, whose backs are capped with hydrogen and face each other across a gap.", "check_against_measurements": {"summary": "Barriers for holes were compared with 18 photoemission values from three groups, mostly of simple oxides on GaN. A change of insulator within one group's values was 0.63 eV off, against 1.03 eV for predicting no change, but among the metal oxides alone it was hardly better than predicting no change. Barriers for electrons failed the same check (1.6 eV off, no better than no change), and oxynitrides, the interface's own dipole and the other properties are unchecked.", "properties": {"barrier for holes": {"bar": "missed, with an error in a change of 0.63 eV, where 0.5 was allowed and predicting no change gives 1.03", "least_change_taken_as_resolved": "0.65 eV"}}, "failed": {"barrier for electrons": "an error in a change of 1.63 eV, against a bar of 0.50 and 1.60 for predicting no change"}}, "known_limit": "Against 12 measured cases on GaN and SiC, ten of this method's conduction edges were within about 0.8 eV, as often high as low. MgO's was about 3 eV too low, and that of an oxide of Al and Ti 1.5 eV too high. So a change in the barrier for electrons between insulators was no better than predicting none.", "caveats": ["By our own rule, a cell is partly crystallised if its cations' strongest Bragg peak is over half a perfect crystal's. Glassy ones have 0.15 to 0.4 of it, and some lie between.", "The hybrid's gaps of these glasses can miss those of real films by about 2 eV either way. Silica's is 9.9 eV against a measured 8.9 (Afanas'ev and Stesmans, 2000), and MgO's barriers on GaN are 2.3 eV for holes and 0.1 for electrons, against a measured 1.2 and 2.8 (Supardan and colleagues, 2019)."], "quench_ps": 13.8, "partly_crystallised": false, "strongest_bragg_peak_of_the_cations": 0.118, "barriers_ev": {"electrons": 3.689, "holes": 0.209}, "r2scan_gap_at_one_k_point_ev": 0.764, "largest_force_left_ev_angstrom": 0.416, "structure_from_learned_potential": {"lattice_angstrom": [[9.567, 5.524, 0.0], [-9.567, 5.524, 0.0], [0.0, 0.0, 47.756]], "sites_fractional": [["Ga", 0.0014, 0.4994, 0.5819], ["Ga", 0.1643, 0.8328, 0.5877], ["Ga", 0.9996, 0.9969, 0.5843], ["Ga", 0.191, 0.3411, 0.5884], ["Ga", 0.3447, 0.6705, 0.5835], ["Ga", 0.3301, 0.1587, 0.5849], ["Ga", 0.4865, 0.485, 0.5876], ["Ga", 0.6716, 0.8296, 0.5885], ["Ga", 0.4859, 0.983, 0.5913], ["Ga", 0.6654, 0.3326, 0.5878], ["Ga", 0.8381, 0.6561, 0.5889], ["Ga", 0.8334, 0.1611, 0.5877], ["N", 0.1711, 0.6671, 0.5749], ["N", 0.3319, 0.9942, 0.5735], ["N", 0.1665, 0.1665, 0.573], ["N", 0.3369, 0.5059, 0.5705], ["N", 0.5104, 0.8374, 0.5734], ["N", 0.4983, 0.3269, 0.5734], ["N", 0.665, 0.6551, 0.577], ["N", 0.8307, 0.9947, 0.5731], ["N", 0.661, 0.1589, 0.5778], ["N", 0.8336, 0.4918, 0.5716], ["N", 0.996, 0.8279, 0.5733], ["N", 0.0095, 0.333, 0.5766], ["Ga", 0.1681, 0.6681, 0.5325], ["Ga", 0.334, 0.9993, 0.533], ["Ga", 0.1668, 0.1671, 0.5325], ["Ga", 0.3338, 0.5002, 0.5313], ["Ga", 0.503, 0.8358, 0.5329], ["Ga", 0.5002, 0.3331, 0.5329], ["Ga", 0.6663, 0.6648, 0.5344], ["Ga", 0.832, 0.9985, 0.5327], ["Ga", 0.6648, 0.165, 0.5347], ["Ga", 0.832, 0.4993, 0.5317], ["Ga", 0.9992, 0.8321, 0.5329], ["Ga", 0.0018, 0.332, 0.5334], ["N", 0.0, 0.5, 0.5197], ["N", 0.1667, 0.8333, 0.5197], ["N", 0.0, 0.0, 0.5197], ["N", 0.1667, 0.3333, 0.5197], ["N", 0.3333, 0.6667, 0.5197], ["N", 0.3333, 0.1667, 0.5197], ["N", 0.5, 0.5, 0.5197], ["N", 0.6667, 0.8333, 0.5197], ["N", 0.5, 0.0, 0.5197], ["N", 0.6667, 0.3333, 0.5197], ["N", 0.8333, 0.6667, 0.5197], ["N", 0.8333, 0.1667, 0.5197], ["Ga", 0.0, 0.5, 0.4787], ["Ga", 0.1667, 0.8333, 0.4787], ["Ga", 0.0, 0.0, 0.4787], ["Ga", 0.1667, 0.3333, 0.4787], ["Ga", 0.3333, 0.6667, 0.4787], ["Ga", 0.3333, 0.1667, 0.4787], ["Ga", 0.5, 0.5, 0.4787], ["Ga", 0.6667, 0.8333, 0.4787], ["Ga", 0.5, 0.0, 0.4787], ["Ga", 0.6667, 0.3333, 0.4787], ["Ga", 0.8333, 0.6667, 0.4787], ["Ga", 0.8333, 0.1667, 0.4787], ["N", 0.1667, 0.6667, 0.4653], ["N", 0.3333, 1.0, 0.4653], ["N", 0.1667, 0.1667, 0.4653], ["N", 0.3333, 0.5, 0.4653], ["N", 0.5, 0.8333, 0.4653], ["N", 0.5, 0.3333, 0.4653], ["N", 0.6667, 0.6667, 0.4653], ["N", 0.8333, 1.0, 0.4653], ["N", 0.6667, 0.1667, 0.4653], ["N", 0.8333, 0.5, 0.4653], ["N", 0.0, 0.8333, 0.4653], ["N", 1.0, 0.3333, 0.4653], ["Ga", 0.1667, 0.6667, 0.4244], ["Ga", 0.3333, 1.0, 0.4244], ["Ga", 0.1667, 0.1667, 0.4244], ["Ga", 0.3333, 0.5, 0.4244], ["Ga", 0.5, 0.8333, 0.4244], ["Ga", 0.5, 0.3333, 0.4244], ["Ga", 0.6667, 0.6667, 0.4244], ["Ga", 0.8333, 1.0, 0.4244], ["Ga", 0.6667, 0.1667, 0.4244], ["Ga", 0.8333, 0.5, 0.4244], ["Ga", 0.0, 0.8333, 0.4244], ["Ga", 1.0, 0.3333, 0.4244], ["N", 0.0, 0.5, 0.411], ["N", 0.1667, 0.8333, 0.411], ["N", 0.0, 0.0, 0.411], ["N", 0.1667, 0.3333, 0.411], ["N", 0.3333, 0.6667, 0.411], ["N", 0.3333, 0.1667, 0.411], ["N", 0.5, 0.5, 0.411], ["N", 0.6667, 0.8333, 0.411], ["N", 0.5, 0.0, 0.411], ["N", 0.6667, 0.3333, 0.411], ["N", 0.8333, 0.6667, 0.411], ["N", 0.8333, 0.1667, 0.411], ["Ga", 0.0, 0.5, 0.37], ["Ga", 0.1667, 0.8333, 0.37], ["Ga", 0.0, 0.0, 0.37], ["Ga", 0.1667, 0.3333, 0.37], ["Ga", 0.3333, 0.6667, 0.37], ["Ga", 0.3333, 0.1667, 0.37], ["Ga", 0.5, 0.5, 0.37], ["Ga", 0.6667, 0.8333, 0.37], ["Ga", 0.5, 0.0, 0.37], ["Ga", 0.6667, 0.3333, 0.37], ["Ga", 0.8333, 0.6667, 0.37], ["Ga", 0.8333, 0.1667, 0.37], ["N", 0.1667, 0.6667, 0.3566], ["N", 0.3333, 1.0, 0.3566], ["N", 0.1667, 0.1667, 0.3566], ["N", 0.3333, 0.5, 0.3566], ["N", 0.5, 0.8333, 0.3566], ["N", 0.5, 0.3333, 0.3566], ["N", 0.6667, 0.6667, 0.3566], ["N", 0.8333, 1.0, 0.3566], ["N", 0.6667, 0.1667, 0.3566], ["N", 0.8333, 0.5, 0.3566], ["N", 0.0, 0.8333, 0.3566], ["N", 1.0, 0.3333, 0.3566], ["H", 0.3333, 1.0, 0.3352], ["H", 0.1667, 0.1667, 0.3352], ["H", 0.3333, 0.5, 0.3352], ["H", 0.5, 0.8333, 0.3352], ["H", 0.6667, 0.6667, 0.3352], ["H", 0.6667, 0.1667, 0.3352], ["H", 0.8333, 0.5, 0.3352], ["H", 0.0, 0.8333, 0.3352], ["H", 1.0, 0.3333, 0.3352], ["Ga", 0.0038, 0.5062, 0.0009], ["Ga", 0.159, 0.8306, 0.0013], ["Ga", 0.0053, 0.9947, 0.9979], ["Ga", 0.1735, 0.3397, 0.001], ["Ga", 0.3306, 0.673, 0.9992], ["Ga", 0.3347, 0.1697, 0.006], ["Ga", 0.4988, 0.5051, 0.0001], ["Ga", 0.6708, 0.8345, 0.0005], ["Ga", 0.5003, 0.998, 0.0055], ["Ga", 0.666, 0.3295, 0.9987], ["Ga", 0.8274, 0.6646, 0.0003], ["Ga", 0.8356, 0.1699, 0.0], ["N", 0.1668, 0.6699, 0.0156], ["N", 0.3326, 0.0005, 0.0128], ["N", 0.1668, 0.1682, 0.013], ["N", 0.3338, 0.5075, 0.0142], ["N", 0.5019, 0.8335, 0.0137], ["N", 0.5028, 0.3368, 0.0126], ["N", 0.6626, 0.6663, 0.0148], ["N", 0.8417, 0.005, 0.0117], ["N", 0.667, 0.1645, 0.0145], ["N", 0.8305, 0.4964, 0.0122], ["N", 0.993, 0.829, 0.0147], ["N", 0.003, 0.3358, 0.0126], ["Ga", 0.1671, 0.6666, 0.0552], ["Ga", 0.3321, 0.9985, 0.0557], ["Ga", 0.1645, 0.1664, 0.0549], ["Ga", 0.3337, 0.5018, 0.0546], ["Ga", 0.5, 0.8312, 0.055], ["Ga", 0.5024, 0.336, 0.0548], ["Ga", 0.6663, 0.6667, 0.0549], ["Ga", 0.835, 0.0007, 0.0536], ["Ga", 0.6681, 0.1676, 0.0553], ["Ga", 0.8335, 0.5002, 0.054], ["Ga", 0.9983, 0.8325, 0.0548], ["Ga", 0.0006, 0.3341, 0.0542], ["N", 0.0, 0.5, 0.0678], ["N", 0.1667, 0.8333, 0.0678], ["N", 0.0, 0.0, 0.0678], ["N", 0.1667, 0.3333, 0.0678], ["N", 0.3333, 0.6667, 0.0678], ["N", 0.3333, 0.1667, 0.0678], ["N", 0.5, 0.5, 0.0678], ["N", 0.6667, 0.8333, 0.0678], ["N", 0.5, 0.0, 0.0678], ["N", 0.6667, 0.3333, 0.0678], ["N", 0.8333, 0.6667, 0.0678], ["N", 0.8333, 0.1667, 0.0678], ["Ga", 0.0, 0.5, 0.1088], ["Ga", 0.1667, 0.8333, 0.1088], ["Ga", 0.0, 0.0, 0.1088], ["Ga", 0.1667, 0.3333, 0.1088], ["Ga", 0.3333, 0.6667, 0.1088], ["Ga", 0.3333, 0.1667, 0.1088], ["Ga", 0.5, 0.5, 0.1088], ["Ga", 0.6667, 0.8333, 0.1088], ["Ga", 0.5, 0.0, 0.1088], ["Ga", 0.6667, 0.3333, 0.1088], ["Ga", 0.8333, 0.6667, 0.1088], ["Ga", 0.8333, 0.1667, 0.1088], ["N", 0.1667, 0.6667, 0.1222], ["N", 0.3333, 1.0, 0.1222], ["N", 0.1667, 0.1667, 0.1222], ["N", 0.3333, 0.5, 0.1222], ["N", 0.5, 0.8333, 0.1222], ["N", 0.5, 0.3333, 0.1222], ["N", 0.6667, 0.6667, 0.1222], ["N", 0.8333, 1.0, 0.1222], ["N", 0.6667, 0.1667, 0.1222], ["N", 0.8333, 0.5, 0.1222], ["N", 0.0, 0.8333, 0.1222], ["N", 1.0, 0.3333, 0.1222], ["Ga", 0.1667, 0.6667, 0.1632], ["Ga", 0.3333, 1.0, 0.1632], ["Ga", 0.1667, 0.1667, 0.1632], ["Ga", 0.3333, 0.5, 0.1632], ["Ga", 0.5, 0.8333, 0.1632], ["Ga", 0.5, 0.3333, 0.1632], ["Ga", 0.6667, 0.6667, 0.1632], ["Ga", 0.8333, 1.0, 0.1632], ["Ga", 0.6667, 0.1667, 0.1632], ["Ga", 0.8333, 0.5, 0.1632], ["Ga", 0.0, 0.8333, 0.1632], ["Ga", 1.0, 0.3333, 0.1632], ["N", 0.0, 0.5, 0.1766], ["N", 0.1667, 0.8333, 0.1766], ["N", 0.0, 0.0, 0.1766], ["N", 0.1667, 0.3333, 0.1766], ["N", 0.3333, 0.6667, 0.1766], ["N", 0.3333, 0.1667, 0.1766], ["N", 0.5, 0.5, 0.1766], ["N", 0.6667, 0.8333, 0.1766], ["N", 0.5, 0.0, 0.1766], ["N", 0.6667, 0.3333, 0.1766], ["N", 0.8333, 0.6667, 0.1766], ["N", 0.8333, 0.1667, 0.1766], ["Ga", 0.0, 0.5, 0.2175], ["Ga", 0.1667, 0.8333, 0.2175], ["Ga", 0.0, 0.0, 0.2175], ["Ga", 0.1667, 0.3333, 0.2175], ["Ga", 0.3333, 0.6667, 0.2175], ["Ga", 0.3333, 0.1667, 0.2175], ["Ga", 0.5, 0.5, 0.2175], ["Ga", 0.6667, 0.8333, 0.2175], ["Ga", 0.5, 0.0, 0.2175], ["Ga", 0.6667, 0.3333, 0.2175], ["Ga", 0.8333, 0.6667, 0.2175], ["Ga", 0.8333, 0.1667, 0.2175], ["N", 0.1667, 0.6667, 0.2309], ["N", 0.3333, 1.0, 0.2309], ["N", 0.1667, 0.1667, 0.2309], ["N", 0.3333, 0.5, 0.2309], ["N", 0.5, 0.8333, 0.2309], ["N", 0.5, 0.3333, 0.2309], ["N", 0.6667, 0.6667, 0.2309], ["N", 0.8333, 1.0, 0.2309], ["N", 0.6667, 0.1667, 0.2309], ["N", 0.8333, 0.5, 0.2309], ["N", 0.0, 0.8333, 0.2309], ["N", 1.0, 0.3333, 0.2309], ["H", 0.3333, 1.0, 0.2523], ["H", 0.1667, 0.1667, 0.2523], ["H", 0.3333, 0.5, 0.2523], ["H", 0.5, 0.8333, 0.2523], ["H", 0.6667, 0.6667, 0.2523], ["H", 0.6667, 0.1667, 0.2523], ["H", 0.8333, 0.5, 0.2523], ["H", 0.0, 0.8333, 0.2523], ["H", 1.0, 0.3333, 0.2523], ["O", 0.2565, 0.8402, 0.8992], ["B", 0.9376, 0.8666, 0.7329], ["B", 0.5654, 0.7632, 0.8542], ["B", 0.2883, 0.0775, 0.7285], ["O", 0.4756, 0.014, 0.8155], ["N", 0.081, 0.3351, 0.8183], ["Y", 0.2944, 0.1618, 0.8453], ["B", 0.3998, 0.5249, 0.8529], ["B", 0.02, 0.7405, 0.6387], ["N", 0.7797, 0.484, 0.7469], ["O", 0.0037, 0.7743, 0.6663], ["N", 0.1316, 0.7799, 0.8027], ["O", 0.8613, 0.7354, 0.7453], ["O", 0.8759, 0.6208, 0.7045], ["B", 0.5373, 0.7962, 0.8014], ["B", 0.5263, 0.6822, 0.6366], ["B", 0.6185, 0.9502, 0.7589], ["O", 0.6024, 0.0462, 0.9449], ["N", 0.1296, 0.7982, 0.9626], ["B", 0.5885, 0.0898, 0.7165], ["B", 0.684, 0.1795, 0.9551], ["O", 0.2686, 0.1756, 0.7159], ["B", 0.7635, 0.862, 0.6499], ["N", 0.2948, 0.9774, 0.6671], ["N", 0.579, 0.9964, 0.7385], ["N", 0.6092, 0.8305, 0.8272], ["B", 0.3606, 0.4479, 0.6502], ["O", 0.0649, 0.9829, 0.9626], ["B", 0.2848, 0.9152, 0.6411], ["B", 0.3509, 0.6022, 0.7748], ["O", 0.0743, 0.5316, 0.7987], ["B", 0.2253, 0.2743, 0.7146], ["B", 0.961, 0.7485, 0.6929], ["B", 0.3077, 0.3741, 0.7632], ["O", 0.3292, 0.5535, 0.9309], ["B", 0.1239, 0.8181, 0.9012], ["B", 0.5225, 0.4305, 0.8344], ["N", 0.2718, 0.3899, 0.7345], ["O", 0.6839, 0.8502, 0.9632], ["Y", 0.027, 0.3635, 0.9351], ["O", 0.6659, 0.8118, 0.8754], ["O", 0.2369, 0.5626, 0.7042], ["O", 0.0118, 0.4533, 0.8973], ["N", 0.9887, 0.8813, 0.8244], ["B", 0.3819, 0.7739, 0.6395], ["O", 0.8684, 0.0113, 0.8108], ["O", 0.7652, 0.43, 0.853], ["B", 0.6499, 0.3088, 0.8484], ["O", 0.4942, 0.5752, 0.6537], ["N", 0.6615, 0.8006, 0.6301], ["O", 0.8982, 0.5918, 0.7916], ["B", 0.0839, 0.4634, 0.8232], ["N", 0.3908, 0.401, 0.8467], ["B", 0.9834, 0.4447, 0.6649], ["B", 0.1089, 0.8963, 0.8102], ["N", 0.6945, 0.7285, 0.9224], ["B", 0.8991, 0.1797, 0.8898], ["O", 0.0877, 0.89, 0.9196], ["B", 0.7207, 0.9597, 0.8122], ["B", 0.1067, 0.315, 0.67], ["O", 0.3156, 0.154, 0.6239], ["Y", 0.8899, 0.2446, 0.7922], ["B", 0.0412, 0.6384, 0.7978], ["O", 0.4117, 0.6829, 0.6221], ["O", 0.525, 0.0382, 0.6907], ["O", 0.6268, 0.5524, 0.825], ["B", 0.8137, 0.4859, 0.6354], ["O", 0.3328, 0.9985, 0.7164], ["N", 0.6191, 0.167, 0.855], ["O", 0.6855, 0.4021, 0.6234], ["O", 0.7158, 0.0872, 0.8192], ["O", 0.3431, 0.721, 0.6657], ["O", 0.0602, 0.1221, 0.841], ["B", 0.7085, 0.7444, 0.8928], ["O", 0.988, 0.0138, 0.6227], ["Y", 0.8375, 0.6413, 0.8358], ["N", 0.6411, 0.8974, 0.7826], ["O", 0.3305, 0.0527, 0.8761], ["O", 0.8669, 0.1486, 0.6248], ["O", 0.7617, 0.6443, 0.9649], ["B", 0.9443, 0.1006, 0.7453], ["O", 0.5328, 0.3063, 0.8344], ["N", 0.228, 0.0402, 0.8043], ["N", 0.4281, 0.6509, 0.8585], ["O", 0.2001, 0.3643, 0.9619], ["B", 0.0399, 0.2433, 0.8418], ["O", 0.3641, 0.4893, 0.7807], ["O", 0.2388, 0.454, 0.6614], ["O", 0.3644, 0.3232, 0.6609], ["B", 0.3877, 0.0049, 0.6891], ["O", 0.2856, 0.2532, 0.7759], ["B", 0.2522, 0.117, 0.7795], ["O", 0.859, 0.4278, 0.6553], ["O", 0.7541, 0.1167, 0.891], ["B", 0.8102, 0.4683, 0.7763], ["O", 0.0104, 0.8705, 0.7083], ["B", 0.7662, 0.6654, 0.9376], ["B", 0.0182, 0.4149, 0.8711], ["B", 0.2654, 0.52, 0.7278], ["B", 0.595, 0.0852, 0.8296], ["Y", 0.3398, 0.9104, 0.7828], ["B", 0.2329, 0.5842, 0.6744], ["B", 0.5388, 0.9514, 0.9233], ["O", 0.3973, 0.7139, 0.7934], ["B", 0.8864, 0.6776, 0.8962], ["B", 0.3455, 0.2801, 0.6336], ["N", 0.3947, 0.8953, 0.6269], ["N", 0.3062, 0.7179, 0.9615], ["Y", 0.1197, 0.0285, 0.6638], ["O", 0.1028, 0.572, 0.6648], ["N", 0.3427, 0.3937, 0.618], ["O", 0.0849, 0.2133, 0.6476], ["N", 0.1477, 0.8445, 0.6265], ["B", 0.9707, 0.1256, 0.6316], ["O", 0.0693, 0.5104, 0.8487], ["O", 0.7681, 0.3435, 0.7869], ["B", 0.6295, 0.7957, 0.9382], ["O", 0.1337, 0.2467, 0.6937], ["B", 0.3657, 0.9695, 0.8901], ["O", 0.9902, 0.3313, 0.6739], ["O", 0.0515, 0.5467, 0.9624], ["N", 0.9463, 0.9861, 0.7432], ["O", 0.2943, 0.6127, 0.7504], ["N", 0.5091, 0.0058, 0.8971], ["O", 0.8505, 0.9136, 0.6691], ["B", 0.7157, 0.3542, 0.7333], ["B", 0.8386, 0.6165, 0.7322], ["N", 0.509, 0.8074, 0.9269], ["O", 0.6262, 0.2576, 0.9628], ["B", 0.1612, 0.6872, 0.9596], ["O", 0.942, 0.2124, 0.7504], ["O", 0.0149, 0.7191, 0.8846], ["O", 0.967, 0.1767, 0.9124], ["O", 0.4529, 0.4899, 0.9628], ["B", 0.6313, 0.1021, 0.8809], ["B", 0.3804, 0.6957, 0.9387], ["B", 0.0931, 0.8904, 0.9488], ["N", 0.9027, 0.6274, 0.6245], ["B", 0.3313, 0.4677, 0.952], ["O", 0.7943, 0.6982, 0.8796], ["O", 0.2626, 0.0438, 0.7565], ["N", 0.655, 0.2351, 0.7222], ["B", 0.9696, 0.9993, 0.8256], ["N", 0.9778, 0.2676, 0.8654], ["O", 0.8238, 0.223, 0.9623], ["O", 0.8481, 0.6258, 0.922]]}, "structure_after_r2scan": {"lattice_angstrom": [[9.567, 5.524, 0.0], [-9.567, 5.524, 0.0], [0.0, 0.0, 47.756]], "sites_fractional": [["Ga", 0.9975, 0.5092, 0.5871], ["Ga", 0.167, 0.8336, 0.5878], ["Ga", 0.9987, 0.9958, 0.5849], ["Ga", 0.1889, 0.3417, 0.589], ["Ga", 0.343, 0.6695, 0.5841], ["Ga", 0.3293, 0.1589, 0.5854], ["Ga", 0.4849, 0.484, 0.5881], ["Ga", 0.6719, 0.8305, 0.5892], ["Ga", 0.4853, 0.982, 0.5923], ["Ga", 0.6639, 0.3312, 0.587], ["Ga", 0.8387, 0.6512, 0.5879], ["Ga", 0.8352, 0.1638, 0.5883], ["N", 0.1714, 0.6675, 0.5748], ["N", 0.3331, 0.9955, 0.5736], ["N", 0.1652, 0.1663, 0.5733], ["N", 0.3368, 0.5058, 0.5707], ["N", 0.5098, 0.8366, 0.5738], ["N", 0.4969, 0.3267, 0.5733], ["N", 0.6657, 0.6553, 0.5775], ["N", 0.8309, 0.9955, 0.5733], ["N", 0.6608, 0.1576, 0.5778], ["N", 0.8296, 0.4885, 0.5705], ["N", 0.9963, 0.8269, 0.5736], ["N", 0.0088, 0.3398, 0.5777], ["Ga", 0.167, 0.6667, 0.5332], ["Ga", 0.3341, 0.9994, 0.5333], ["Ga", 0.1667, 0.1674, 0.5328], ["Ga", 0.3335, 0.5003, 0.5315], ["Ga", 0.5027, 0.8357, 0.5333], ["Ga", 0.5002, 0.3331, 0.533], ["Ga", 0.6663, 0.6647, 0.5347], ["Ga", 0.8321, 0.9989, 0.533], ["Ga", 0.6648, 0.1645, 0.535], ["Ga", 0.8326, 0.4987, 0.5315], ["Ga", 0.9993, 0.8321, 0.5331], ["Ga", 0.0022, 0.335, 0.5347], ["N", 0.0, 0.5, 0.5197], ["N", 0.1667, 0.8333, 0.5197], ["N", 0.0, 0.0, 0.5197], ["N", 0.1667, 0.3333, 0.5197], ["N", 0.3333, 0.6667, 0.5197], ["N", 0.3333, 0.1667, 0.5197], ["N", 0.5, 0.5, 0.5197], ["N", 0.6667, 0.8333, 0.5197], ["N", 0.5, 0.0, 0.5197], ["N", 0.6667, 0.3333, 0.5197], ["N", 0.8333, 0.6667, 0.5197], ["N", 0.8333, 0.1667, 0.5197], ["Ga", 0.0, 0.5, 0.4787], ["Ga", 0.1667, 0.8333, 0.4787], ["Ga", 0.0, 0.0, 0.4787], ["Ga", 0.1667, 0.3333, 0.4787], ["Ga", 0.3333, 0.6667, 0.4787], ["Ga", 0.3333, 0.1667, 0.4787], ["Ga", 0.5, 0.5, 0.4787], ["Ga", 0.6667, 0.8333, 0.4787], ["Ga", 0.5, 0.0, 0.4787], ["Ga", 0.6667, 0.3333, 0.4787], ["Ga", 0.8333, 0.6667, 0.4787], ["Ga", 0.8333, 0.1667, 0.4787], ["N", 0.1667, 0.6667, 0.4653], ["N", 0.3333, 1.0, 0.4653], ["N", 0.1667, 0.1667, 0.4653], ["N", 0.3333, 0.5, 0.4653], ["N", 0.5, 0.8333, 0.4653], ["N", 0.5, 0.3333, 0.4653], ["N", 0.6667, 0.6667, 0.4653], ["N", 0.8333, 1.0, 0.4653], ["N", 0.6667, 0.1667, 0.4653], ["N", 0.8333, 0.5, 0.4653], ["N", 0.0, 0.8333, 0.4653], ["N", 1.0, 0.3333, 0.4653], ["Ga", 0.1667, 0.6667, 0.4244], ["Ga", 0.3333, 1.0, 0.4244], ["Ga", 0.1667, 0.1667, 0.4244], ["Ga", 0.3333, 0.5, 0.4244], ["Ga", 0.5, 0.8333, 0.4244], ["Ga", 0.5, 0.3333, 0.4244], ["Ga", 0.6667, 0.6667, 0.4244], ["Ga", 0.8333, 1.0, 0.4244], ["Ga", 0.6667, 0.1667, 0.4244], ["Ga", 0.8333, 0.5, 0.4244], ["Ga", 0.0, 0.8333, 0.4244], ["Ga", 1.0, 0.3333, 0.4244], ["N", 0.0, 0.5, 0.411], ["N", 0.1667, 0.8333, 0.411], ["N", 0.0, 0.0, 0.411], ["N", 0.1667, 0.3333, 0.411], ["N", 0.3333, 0.6667, 0.411], ["N", 0.3333, 0.1667, 0.411], ["N", 0.5, 0.5, 0.411], ["N", 0.6667, 0.8333, 0.411], ["N", 0.5, 0.0, 0.411], ["N", 0.6667, 0.3333, 0.411], ["N", 0.8333, 0.6667, 0.411], ["N", 0.8333, 0.1667, 0.411], ["Ga", 0.0, 0.5, 0.37], ["Ga", 0.1667, 0.8333, 0.37], ["Ga", 0.0, 0.0, 0.37], ["Ga", 0.1667, 0.3333, 0.37], ["Ga", 0.3333, 0.6667, 0.37], ["Ga", 0.3333, 0.1667, 0.37], ["Ga", 0.5, 0.5, 0.37], ["Ga", 0.6667, 0.8333, 0.37], ["Ga", 0.5, 0.0, 0.37], ["Ga", 0.6667, 0.3333, 0.37], ["Ga", 0.8333, 0.6667, 0.37], ["Ga", 0.8333, 0.1667, 0.37], ["N", 0.1667, 0.6667, 0.3566], ["N", 0.3333, 1.0, 0.3566], ["N", 0.1667, 0.1667, 0.3566], ["N", 0.3333, 0.5, 0.3566], ["N", 0.5, 0.8333, 0.3566], ["N", 0.5, 0.3333, 0.3566], ["N", 0.6667, 0.6667, 0.3566], ["N", 0.8333, 1.0, 0.3566], ["N", 0.6667, 0.1667, 0.3566], ["N", 0.8333, 0.5, 0.3566], ["N", 0.0, 0.8333, 0.3566], ["N", 1.0, 0.3333, 0.3566], ["H", 0.3333, 1.0, 0.3352], ["H", 0.1667, 0.1667, 0.3352], ["H", 0.3333, 0.5, 0.3352], ["H", 0.5, 0.8333, 0.3352], ["H", 0.6667, 0.6667, 0.3352], ["H", 0.6667, 0.1667, 0.3352], ["H", 0.8333, 0.5, 0.3352], ["H", 0.0, 0.8333, 0.3352], ["H", 1.0, 0.3333, 0.3352], ["Ga", 0.0022, 0.5066, 0.001], ["Ga", 0.1582, 0.8328, 0.0015], ["Ga", 0.0062, 0.9992, 0.9985], ["Ga", 0.1734, 0.3414, 0.001], ["Ga", 0.3291, 0.6756, 0.9995], ["Ga", 0.3323, 0.169, 0.0045], ["Ga", 0.4998, 0.5089, 0.9992], ["Ga", 0.6715, 0.837, 0.9999], ["Ga", 0.5038, 0.9986, 0.9991], ["Ga", 0.6654, 0.3341, 0.9991], ["Ga", 0.8265, 0.6657, 0.9992], ["Ga", 0.8356, 0.1721, 0.0001], ["N", 0.1649, 0.671, 0.0159], ["N", 0.3359, 0.002, 0.0118], ["N", 0.1677, 0.1714, 0.0138], ["N", 0.3336, 0.5097, 0.0142], ["N", 0.5031, 0.8364, 0.0129], ["N", 0.5002, 0.3383, 0.0123], ["N", 0.6634, 0.6691, 0.0146], ["N", 0.8417, 0.0076, 0.012], ["N", 0.6654, 0.1658, 0.0139], ["N", 0.8308, 0.4993, 0.0126], ["N", 0.9911, 0.8306, 0.0147], ["N", 0.0029, 0.3376, 0.0128], ["Ga", 0.1669, 0.6667, 0.0553], ["Ga", 0.3341, 0.999, 0.0544], ["Ga", 0.1652, 0.167, 0.0549], ["Ga", 0.3338, 0.5021, 0.0543], ["Ga", 0.5004, 0.8331, 0.054], ["Ga", 0.5016, 0.3359, 0.0543], ["Ga", 0.6662, 0.6671, 0.0545], ["Ga", 0.8348, 0.001, 0.0535], ["Ga", 0.6665, 0.1663, 0.0543], ["Ga", 0.8333, 0.5005, 0.0539], ["Ga", 0.9976, 0.8322, 0.0546], ["Ga", 0.0004, 0.3341, 0.0541], ["N", 0.0, 0.5, 0.0678], ["N", 0.1667, 0.8333, 0.0678], ["N", 0.0, 0.0, 0.0678], ["N", 0.1667, 0.3333, 0.0678], ["N", 0.3333, 0.6667, 0.0678], ["N", 0.3333, 0.1667, 0.0678], ["N", 0.5, 0.5, 0.0678], ["N", 0.6667, 0.8333, 0.0678], ["N", 0.5, 0.0, 0.0678], ["N", 0.6667, 0.3333, 0.0678], ["N", 0.8333, 0.6667, 0.0678], ["N", 0.8333, 0.1667, 0.0678], ["Ga", 0.0, 0.5, 0.1088], ["Ga", 0.1667, 0.8333, 0.1088], ["Ga", 0.0, 0.0, 0.1088], ["Ga", 0.1667, 0.3333, 0.1088], ["Ga", 0.3333, 0.6667, 0.1088], ["Ga", 0.3333, 0.1667, 0.1088], ["Ga", 0.5, 0.5, 0.1088], ["Ga", 0.6667, 0.8333, 0.1088], ["Ga", 0.5, 0.0, 0.1088], ["Ga", 0.6667, 0.3333, 0.1088], ["Ga", 0.8333, 0.6667, 0.1088], ["Ga", 0.8333, 0.1667, 0.1088], ["N", 0.1667, 0.6667, 0.1222], ["N", 0.3333, 1.0, 0.1222], ["N", 0.1667, 0.1667, 0.1222], ["N", 0.3333, 0.5, 0.1222], ["N", 0.5, 0.8333, 0.1222], ["N", 0.5, 0.3333, 0.1222], ["N", 0.6667, 0.6667, 0.1222], ["N", 0.8333, 1.0, 0.1222], ["N", 0.6667, 0.1667, 0.1222], ["N", 0.8333, 0.5, 0.1222], ["N", 0.0, 0.8333, 0.1222], ["N", 1.0, 0.3333, 0.1222], ["Ga", 0.1667, 0.6667, 0.1632], ["Ga", 0.3333, 1.0, 0.1632], ["Ga", 0.1667, 0.1667, 0.1632], ["Ga", 0.3333, 0.5, 0.1632], ["Ga", 0.5, 0.8333, 0.1632], ["Ga", 0.5, 0.3333, 0.1632], ["Ga", 0.6667, 0.6667, 0.1632], ["Ga", 0.8333, 1.0, 0.1632], ["Ga", 0.6667, 0.1667, 0.1632], ["Ga", 0.8333, 0.5, 0.1632], ["Ga", 0.0, 0.8333, 0.1632], ["Ga", 1.0, 0.3333, 0.1632], ["N", 0.0, 0.5, 0.1766], ["N", 0.1667, 0.8333, 0.1766], ["N", 0.0, 0.0, 0.1766], ["N", 0.1667, 0.3333, 0.1766], ["N", 0.3333, 0.6667, 0.1766], ["N", 0.3333, 0.1667, 0.1766], ["N", 0.5, 0.5, 0.1766], ["N", 0.6667, 0.8333, 0.1766], ["N", 0.5, 0.0, 0.1766], ["N", 0.6667, 0.3333, 0.1766], ["N", 0.8333, 0.6667, 0.1766], ["N", 0.8333, 0.1667, 0.1766], ["Ga", 0.0, 0.5, 0.2175], ["Ga", 0.1667, 0.8333, 0.2175], ["Ga", 0.0, 0.0, 0.2175], ["Ga", 0.1667, 0.3333, 0.2175], ["Ga", 0.3333, 0.6667, 0.2175], ["Ga", 0.3333, 0.1667, 0.2175], ["Ga", 0.5, 0.5, 0.2175], ["Ga", 0.6667, 0.8333, 0.2175], ["Ga", 0.5, 0.0, 0.2175], ["Ga", 0.6667, 0.3333, 0.2175], ["Ga", 0.8333, 0.6667, 0.2175], ["Ga", 0.8333, 0.1667, 0.2175], ["N", 0.1667, 0.6667, 0.2309], ["N", 0.3333, 1.0, 0.2309], ["N", 0.1667, 0.1667, 0.2309], ["N", 0.3333, 0.5, 0.2309], ["N", 0.5, 0.8333, 0.2309], ["N", 0.5, 0.3333, 0.2309], ["N", 0.6667, 0.6667, 0.2309], ["N", 0.8333, 1.0, 0.2309], ["N", 0.6667, 0.1667, 0.2309], ["N", 0.8333, 0.5, 0.2309], ["N", 0.0, 0.8333, 0.2309], ["N", 1.0, 0.3333, 0.2309], ["H", 0.3333, 1.0, 0.2523], ["H", 0.1667, 0.1667, 0.2523], ["H", 0.3333, 0.5, 0.2523], ["H", 0.5, 0.8333, 0.2523], ["H", 0.6667, 0.6667, 0.2523], ["H", 0.6667, 0.1667, 0.2523], ["H", 0.8333, 0.5, 0.2523], ["H", 0.0, 0.8333, 0.2523], ["H", 1.0, 0.3333, 0.2523], ["O", 0.2565, 0.8395, 0.9055], ["B", 0.9856, 0.8498, 0.7343], ["B", 0.5178, 0.7176, 0.8541], ["B", 0.3222, 0.1037, 0.7319], ["O", 0.4588, 0.0224, 0.8261], ["N", 0.0054, 0.283, 0.8155], ["Y", 0.2773, 0.1319, 0.847], ["B", 0.3566, 0.484, 0.8514], ["B", 0.0245, 0.723, 0.6373], ["N", 0.8163, 0.4659, 0.7472], ["O", 0.9777, 0.7457, 0.663], ["N", 0.1222, 0.7692, 0.8022], ["O", 0.9267, 0.7207, 0.7472], ["O", 0.9004, 0.6011, 0.7043], ["B", 0.5031, 0.7935, 0.8021], ["B", 0.5256, 0.6817, 0.6371], ["B", 0.5821, 0.9319, 0.7547], ["O", 0.5795, 0.0338, 0.9575], ["N", 0.1191, 0.7961, 0.9633], ["B", 0.6021, 0.0827, 0.7114], ["B", 0.6816, 0.1833, 0.9585], ["O", 0.293, 0.197, 0.72], ["B", 0.762, 0.8607, 0.6507], ["N", 0.2828, 0.9681, 0.6686], ["N", 0.5948, 0.9777, 0.7296], ["N", 0.5669, 0.8002, 0.8284], ["B", 0.3638, 0.4461, 0.6511], ["O", 0.0863, 0.0008, 0.9649], ["B", 0.2826, 0.913, 0.6423], ["B", 0.3069, 0.5875, 0.7778], ["O", 0.0758, 0.5224, 0.7982], ["B", 0.228, 0.2748, 0.7168], ["B", 0.9651, 0.7263, 0.691], ["B", 0.2696, 0.3617, 0.766], ["O", 0.314, 0.5527, 0.9314], ["B", 0.1256, 0.824, 0.9041], ["B", 0.4976, 0.4046, 0.8364], ["N", 0.2503, 0.3848, 0.7365], ["O", 0.7033, 0.8529, 0.9629], ["Y", 0.0302, 0.3726, 0.9331], ["O", 0.6233, 0.7651, 0.8749], ["O", 0.2299, 0.5609, 0.7048], ["O", 0.9878, 0.4371, 0.8955], ["N", 0.9722, 0.8591, 0.8253], ["B", 0.381, 0.773, 0.6404], ["O", 0.8211, 0.9607, 0.8177], ["O", 0.7369, 0.4295, 0.8629], ["B", 0.6308, 0.3027, 0.8574], ["O", 0.496, 0.5758, 0.6541], ["N", 0.6613, 0.8002, 0.6305], ["O", 0.8882, 0.5636, 0.7949], ["B", 0.0324, 0.4221, 0.8198], ["N", 0.3564, 0.3648, 0.8449], ["B", 0.984, 0.4313, 0.6655], ["B", 0.0914, 0.8793, 0.8099], ["N", 0.6808, 0.7127, 0.9228], ["B", 0.8942, 0.1695, 0.893], ["O", 0.0887, 0.9008, 0.9213], ["B", 0.6941, 0.9332, 0.8283], ["B", 0.1116, 0.3073, 0.6717], ["O", 0.3185, 0.153, 0.624], ["Y", 0.8085, 0.1539, 0.7899], ["B", 0.038, 0.6253, 0.7986], ["O", 0.4115, 0.6826, 0.6225], ["O", 0.5232, 0.0451, 0.6867], ["O", 0.601, 0.5281, 0.8272], ["B", 0.8201, 0.4664, 0.6344], ["O", 0.3483, 0.0155, 0.7175], ["N", 0.6147, 0.168, 0.8652], ["O", 0.6896, 0.3958, 0.6231], ["O", 0.6879, 0.0531, 0.8333], ["O", 0.3391, 0.7166, 0.6661], ["O", 0.032, 0.099, 0.8414], ["B", 0.6902, 0.7239, 0.8926], ["O", 0.9852, 0.0089, 0.6232], ["Y", 0.8139, 0.6142, 0.8362], ["N", 0.5786, 0.9086, 0.7826], ["O", 0.3271, 0.0502, 0.8824], ["O", 0.8701, 0.1495, 0.6251], ["O", 0.7429, 0.6196, 0.9651], ["B", 0.9641, 0.0535, 0.7504], ["O", 0.5181, 0.288, 0.8401], ["N", 0.2099, 0.0259, 0.8041], ["N", 0.3823, 0.6077, 0.8584], ["O", 0.1968, 0.3618, 0.9622], ["B", 0.9949, 0.2094, 0.8409], ["O", 0.3117, 0.4706, 0.7847], ["O", 0.2418, 0.4478, 0.6631], ["O", 0.3738, 0.3249, 0.6609], ["B", 0.3871, 0.01, 0.6894], ["O", 0.245, 0.2376, 0.7774], ["B", 0.2501, 0.1178, 0.7807], ["O", 0.8574, 0.4081, 0.6552], ["O", 0.7495, 0.1046, 0.8993], ["B", 0.8172, 0.4434, 0.7777], ["O", 0.0172, 0.851, 0.7055], ["B", 0.7562, 0.6534, 0.9377], ["B", 0.982, 0.3874, 0.8693], ["B", 0.2465, 0.5144, 0.7295], ["B", 0.576, 0.0755, 0.8411], ["Y", 0.3423, 0.919, 0.7891], ["B", 0.2311, 0.5793, 0.6754], ["B", 0.5303, 0.9485, 0.932], ["O", 0.3626, 0.7025, 0.7955], ["B", 0.8888, 0.6845, 0.8969], ["B", 0.3477, 0.2786, 0.634], ["N", 0.3954, 0.8962, 0.6281], ["N", 0.2989, 0.7212, 0.9622], ["Y", 0.1065, 0.0146, 0.6656], ["O", 0.1003, 0.5603, 0.6637], ["N", 0.3422, 0.3925, 0.6184], ["O", 0.0859, 0.2071, 0.6485], ["N", 0.1476, 0.8391, 0.6266], ["B", 0.9718, 0.1235, 0.6322], ["O", 0.0169, 0.4715, 0.8456], ["O", 0.7575, 0.3154, 0.7881], ["B", 0.6301, 0.7889, 0.9394], ["O", 0.142, 0.2357, 0.6941], ["B", 0.3647, 0.9738, 0.8978], ["O", 0.9948, 0.3235, 0.6763], ["O", 0.0457, 0.546, 0.9629], ["N", 0.0171, 0.9725, 0.7475], ["O", 0.2666, 0.6046, 0.7518], ["N", 0.5074, 0.0155, 0.9078], ["O", 0.8496, 0.9135, 0.6697], ["B", 0.7478, 0.3409, 0.7317], ["B", 0.8826, 0.5986, 0.7331], ["N", 0.5091, 0.8071, 0.932], ["O", 0.6327, 0.2712, 0.9625], ["B", 0.1526, 0.6871, 0.9602], ["O", 0.9187, 0.1366, 0.7545], ["O", 0.0207, 0.7284, 0.8869], ["O", 0.9783, 0.1813, 0.9141], ["O", 0.4496, 0.501, 0.9626], ["B", 0.6306, 0.1048, 0.8905], ["B", 0.3734, 0.6949, 0.94], ["B", 0.0969, 0.8993, 0.95], ["N", 0.9275, 0.6007, 0.6205], ["B", 0.3243, 0.4689, 0.9522], ["O", 0.7967, 0.7041, 0.8803], ["O", 0.3275, 0.0885, 0.7607], ["N", 0.6816, 0.2254, 0.7193], ["B", 0.9461, 0.9707, 0.8283], ["N", 0.9496, 0.2422, 0.8661], ["O", 0.82, 0.22, 0.9622], ["O", 0.8493, 0.6294, 0.9227]]}, "definitions": "The barrier for holes is the channel's valence edge less the insulator's, and that for electrons is the insulator's conduction edge less the channel's. By our own rule, the glass's valence edge passes over one filled level for every 20 anions, which in oxides usually puts it 0.2 to 0.7 eV under the highest, and with nitrogen can put it further. Its conduction edge passes over up to as many empty levels that are spread over fewer than ten atoms.", "run_times": ["r²SCAN and HSE06 on the channel's crystal (4 atoms): 11 s on 16 vCPUs (Intel Xeon).", "melt, quench and vibrations of the glass with PET-MAD, 6 runs (136 atoms): 2,813 to 3,064 s each on 4 vCPUs (AMD EPYC).", "r²SCAN relaxation of the glass in the DFT code, 6 runs (136 atoms): 104 to 662 s each on 16 vCPUs (AMD EPYC, Intel Xeon).", "levels of the glass in the DFT code, once with HSE06 and twice with dielectric-dependent PBE0, 6 runs (136 atoms): 250 to 452 s each on 16 vCPUs (AMD EPYC, Intel Xeon).", "melt and quench of the insulator on the channel with PET-MAD, 10 runs (314 atoms): 1,206 to 2,616 s each on 16 vCPUs (AMD EPYC, Intel Xeon).", "r²SCAN relaxation of the stack in the DFT code, 10 runs (404 atoms): 323 to 1,519 s each on 16 vCPUs (AMD EPYC, Intel Xeon)."]}